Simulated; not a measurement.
{"formula": "NaOsCl5", "space_group": "C2/c", "property": "electric field gradients and quadrupole couplings", "method": {"name": "r²SCAN+rVV10", "program": "dft", "known_error": "These runs use the DFT code's usual PAW data, as the ground state did."}, "notes": ["The gradients are for atoms at rest. Vzz is the tensor's principal value of largest size. A coupling is the size of eQVzz/h, for the isotope's tabulated quadrupole moment Q (Stone, IAEA, INDC(NDS)-0833, 2021). A site's number counts its element's sites in the structure's order.", "Spin–orbit coupling is left out, which can move the gradients at and beside Os. In our tests it moved some heavy elements' by next to nothing, and Bi's in Bi₂Se₃ by over half.", "We haven't compared a gradient at Os with measurement, so the known error doesn't cover it.", "The gradients are those of the magnetic state, whose order, uneven filling of the orbitals or slight distortion can give a site a gradient or an asymmetry that the structure's symmetry forbids. Where it makes a site's atoms differ, the largest is given. An NQR line leaves out the hyperfine field of that order, which would split it.", "The gradient at Os depends on how its open d shell is filled, which spin–orbit coupling, left out here, can change. In our tests on four salts of Fe with nearly degenerate d orbitals, the splittings were mostly 1.6 to 3 times too large.", "The remaining notes are on the crystal's structure and ground state.", "Without a U, the gap in r²SCAN+rVV10 of a compound with moments on an open d shell can be several times too narrow.", "The magnetic orders were compared without spin–orbit coupling, which is strong on Os, and can change which is lowest.", "r²SCAN+rVV10 can choose the wrong magnetic order, or give one to a crystal that really has none."], "caution": "Some of these results are doubtful; see the notes after them.", "values": {"sites": {"Na": {"Vzz_1e21_V_per_m2": -0.64, "asymmetry": 0.82, "isotope": "23Na", "quadrupole_coupling_size_MHz": 1.62, "highest_NQR_line_MHz": 0.896}, "Os": {"Vzz_1e21_V_per_m2": -18.9, "asymmetry": 0.6, "Vzz_axis": "at 75° to its shortest bond (to Cl)", "isotope": "189Os", "quadrupole_coupling_size_MHz": 393, "highest_NQR_line_MHz": 208}, "Cl1": {"Vzz_1e21_V_per_m2": 20.4, "asymmetry": 0.67, "isotope": "35Cl", "quadrupole_coupling_size_MHz": 40.3, "highest_NQR_line_MHz": 21.6}, "Cl2": {"Vzz_1e21_V_per_m2": 19.7, "asymmetry": 0.12, "isotope": "35Cl", "quadrupole_coupling_size_MHz": 38.9, "highest_NQR_line_MHz": 19.5}, "Cl3": {"Vzz_1e21_V_per_m2": 16.8, "asymmetry": 0.1, "isotope": "35Cl", "quadrupole_coupling_size_MHz": 33.1, "highest_NQR_line_MHz": 16.6}}}, "structure": {"cell": {"a": 10.716, "b": 7.704, "c": 8.777, "beta": 110.66}, "sites": [["Na", "4e", 0, 0.5262, 0.25], ["Os", "4a", 0, 0, 0], ["Cl", "4e", 0, 0.8889, 0.25], ["Cl", "8f", 0.0814, 0.2798, 0.4797], ["Cl", "8f", 0.2127, 0.0985, 0.126]], "relaxed_in": "r²SCAN+rVV10", "starting_structure": "a calculated one from the Alexandria database"}, "ground_state": {"method": "r²SCAN+rVV10", "program": "dft", "energy_above_hull_meV_per_atom": 80, "magnetic_order": "antiferromagnetic"}, "notes_on_the_results": {"notes": ["By Löwdin's projections in the DFT code, Os's d orbitals hold 6.39 electrons, and dxy + dx²−y² − (dxz + dyz)/2 − dz² is −0.27, with z along the axis of Vzz. These counts move charge from anions to cations, so they compare only between sites with like neighbours, and to about 0.03 electron. A positive imbalance makes Vzz more positive, but uneven p orbitals, which aren't counted, often outweigh it.", "Where the asymmetry is near 1, Vzz's sign and axis say little.", "The remaining notes are on the crystal's structure and ground state.", "The crystal's relaxation moved far from the starting structure.", "The crystal's strongest bonds, judged by their lengths, formed layers before its relaxation, and now form a three-dimensional network.", "By the formula's charges, its Os has four 5d electrons, and in an octahedron spin–orbit coupling usually leaves such an ion with no moment (J = 0). So the real crystal may well have no moments on Os, and no order of them. In our tests K₂OsBr₆ and Ba₂YIrO₆ kept their moments even with the coupling, though both are really non-magnetic (Warzanowski et al., doi:10.1103/PhysRevB.108.125120, 2023; and Hammerath et al., arXiv:1707.06027, 2017)."]}, "run_times": {"this_property": ["r²SCAN+rVV10 single point with electric field gradients (28 atoms, 72 k-points, spin-polarised): 19 s on 16 vCPUs (Intel Xeon).", "r²SCAN+rVV10 single point (28 atoms, 72 k-points, spin-polarised): 48 s on 16 vCPUs (Intel Xeon).", "Together these used 18 vCPU-minutes."]}}